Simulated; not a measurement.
{"formula": "Ba2CdS2I2", "space_group": "I4/mmm", "property": "orbital make-up of the electronic states", "method": {"name": "r²SCAN+rVV10, with Löwdin's projections of the states", "program": "our DFT code", "known_error": "In our tests on 61 crystals, our DFT code and VASP agreed within 0.05 eV on a centre and 1 point on a share nine times in ten, but another choice of orbitals often changes a share by 10 to 60% of itself, and typically moves a centre by 0.1 eV, or by 0.3 for an early metal's d and 0.7 for a metal's p."}, "notes": ["Our DFT code projects the states on free atoms' orbitals, made orthogonal by Löwdin's method, and our own script averages over energy, so counts and shares are approximate.", "A shell's centre is the mean energy of the middle 80% of its filled states, over all its element's atoms, and its marks are the means around their 10% and 90% points. Its count includes its share of the bonds, so a formally empty shell has one too.", "In our tests against measurement (in arXiv:1505.05245 and arXiv:2007.11150), r²SCAN put the d states of Zn and Cd 1.6 to 3.2 eV too high.", "Energies are from the valence-band top, and states are counted down to −17 eV. A shell may have gaps between its marks, so its centre is a mean and needn't be a level. Weight in a distant band can pull a mark far out, and the centre too.", "The shares of the highest filled and the lowest empty state are means over any states that are degenerate with them. Those within 0.3 eV can differ, since a flatter band nearby can outweigh that state.", "The empty d shell of Ba is projected on for the shares, and not for the counts.", "The d shell of Ba is wide enough to take in part of the neighbours' states, so its weight in the filled states can be too high.", "These states are calculated without spin–orbit coupling, which would split Ba 5p and I 5p."], "caution": "Some of these results are doubtful; see the notes after them.", "values": {"filled_shells": {"Ba 5p": {"electrons_per_atom": 6.0, "centre_eV": -13.76, "lower_mark_eV": -14.3, "upper_mark_eV": -12.8}, "Cd 4d": {"electrons_per_atom": 10.0, "centre_eV": -8.93, "lower_mark_eV": -9.2, "upper_mark_eV": -8.6}, "S 3p": {"electrons_per_atom": 5.4, "centre_eV": -2.69, "lower_mark_eV": -5.2, "upper_mark_eV": -1.6}, "I 5p": {"electrons_per_atom": 5.7, "centre_eV": -3.3, "lower_mark_eV": -4.2, "upper_mark_eV": -2.3}}, "shares_within_0.3_eV_of_the_valence_band_top_percent": {"S 3p": 88, "Cd 4d": 9, "the rest": 2}, "shares_within_0.3_eV_of_the_conduction_band_bottom_percent": {"Ba 5d": 11, "I 5p": 6, "S 3p": 3, "the rest": 80}, "shares_of_the_highest_filled_state_percent": {"S 3p": 90, "Cd 4d": 10, "the rest": 1}, "shares_of_the_lowest_empty_state_percent": {"Ba 5d": 11, "I 5p": 7, "the rest": 82}}, "structure": {"cell": {"a": 5.102, "c": 17.709}, "sites": [["Ba", "4e", 0, 0, 0.3876], ["Cd", "2a", 0, 0, 0], ["S", "4c", 0, 0.5, 0], ["I", "4e", 0, 0, 0.184]], "relaxed_in": "r²SCAN+rVV10", "starting_structure": "a calculated one from the Alexandria database"}, "ground_state": {"method": "r²SCAN+rVV10", "program": "our DFT code", "energy_above_hull_meV_per_atom": 14, "magnetic_order": "none"}, "notes_on_the_results": {"notes": ["The highest energy at which Ba 5p holds most of the states is −13.46 eV, with no empty range between that and the next filled states.", "The rest of the states lies in shells that aren't named, such as most elements' outer s, or in no orbital, as between the atoms. At the conduction-band bottom it is so large that the named shells are a poor description. Most metals' empty p shells aren't projected on, so their neighbours' counts and shares take in part of that weight.", "The remaining notes are on the crystal's structure and ground state.", "At its size, the gap in r²SCAN+rVV10 is typically 20 to 40% too narrow, by our tests, and can be under half the real one."]}, "run_times": {"this_property": ["Our DFT code, r²SCAN+rVV10 single point with density of states, 2 runs (7 atoms, 6×6×6 k-mesh, 12×12×12 k-mesh for the density of states): 24 to 25 s each on 16 vCPUs (Intel Xeon).", "Of these, the runs added for the analysis of the shells (methods run: r²SCAN+rVV10) used 6.7 vCPU-minutes.", "Of these, the runs added for the analysis of the band edges (methods run: r²SCAN+rVV10) used 6.4 vCPU-minutes.", "A calculation may also rest on runs that weren't added for it."]}}